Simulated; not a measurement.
{"formula": "Li2Fe2O(PO4)2F", "space_group": "P1", "property": "magnetic ground state among collinear orders", "method": {"name": "r²SCAN+U (U = 2.5 eV on Fe)", "program": "dft", "known_error": "On oxides and halides with a U in our tests, it told rightly whether a magnet has a net moment or is an antiferromagnet in 158 of 184, missed measured ordered moments by 0.3 μB on average, and gave an order to 10 of 11 that really have none. Its competing phases and elements may have used any of our builds. Put on one zero, their energies agreed within 0.13 meV per atom in nine of ten, but about one magnetic run in fifty ended in another state."}, "notes": ["The moments are spins alone, and a site's is that within a sphere whose radius is about 0.4 of its atom's shortest bond.", "A label such as Fe1 counts that element's sites, in the structure's order.", "In our tests on oxides, the gap in r²SCAN with a U missed measured ones by 0.5 eV on average, and was about as often too wide as too narrow."], "caution": "Some of these results are doubtful; see the notes after them.", "values": {"magnetic_order": "antiferromagnetic", "kind_of_order_is_decided_in_this_method": true, "net_moment_μB_per_formula_unit": 0.0, "site_moments_μB": {"Fe1": [3.48, -3.48], "Fe2": [3.88, -3.88], "O1": [0.04, -0.04], "O2": [0.08, -0.08], "O3": [0.06, -0.06], "O4": [0.04, -0.04], "O5": [0.06, -0.06], "O6": [0.06, -0.06], "O7": [0.04, -0.04], "O8": [0.05, -0.05], "O9": [0.05, -0.05]}, "list_of_orders": [{"order": "the ground state's order (spins opposed in none of the Fe1–Fe2 pairs at 3.40 Å, all at 3.68 Å, all of the Fe1–Fe1 pairs at 5.17 Å and all at 5.29 Å)", "energy_meV_per_magnetic_atom": -9.3}, {"order": "spins opposed in none of the Fe1–Fe2 pairs at 3.40 Å, all at 3.68 Å, none of the Fe1–Fe1 pairs at 5.17 Å and all at 5.29 Å", "energy_meV_per_magnetic_atom": -8.9}, {"order": "spins opposed in none of the Fe1–Fe2 pairs at 3.40 Å, all at 3.68 Å, all of the Fe1–Fe1 pairs at 5.17 Å and none at 5.29 Å", "energy_meV_per_magnetic_atom": -8.0}, {"order": "parallel spins", "energy_meV_per_magnetic_atom": 0}, {"order": "spins opposed in all of the Fe1–Fe2 pairs at 3.40 Å, none at 3.68 Å, all of the Fe1–Fe1 pairs at 5.17 Å and all at 5.29 Å", "energy_meV_per_magnetic_atom": 36}]}, "structure": {"cell": {"a": 5.169, "b": 5.288, "c": 7.08, "alpha": 107.21, "beta": 107.63, "gamma": 98.03}, "sites": [["Li", "1a", 0, 0, 0], ["Li", "1a", 0.4719, 0.7536, 0.5269], ["Fe", "1a", 0.7429, 0.3869, 0.3179], ["Fe", "1a", 0.7424, 0.3902, 0.7986], ["P", "1a", 0.0718, 0.0232, 0.5647], ["P", "1a", 0.4256, 0.7531, 0.054], ["O", "1a", 0.0598, 0.7194, 0.4557], ["O", "1a", 0.1238, 0.6225, 0.8964], ["O", "1a", 0.3785, 0.1438, 0.7156], ["O", "1a", 0.4268, 0.0578, 0.1456], ["O", "1a", 0.4979, 0.6323, 0.23], ["O", "1a", 0.6362, 0.7232, 0.9384], ["O", "1a", 0.641, 0.4462, 0.5391], ["O", "1a", 0.8748, 0.0467, 0.6924], ["O", "1a", 0.9923, 0.1579, 0.3988], ["F", "1a", 0.8568, 0.3177, 0.0723]], "relaxed_in": "r²SCAN+U (U = 2.5 eV on Fe)", "starting_structure": "a calculated one from the Materials Project"}, "ground_state": {"method": "r²SCAN+U", "program": "dft", "energy_above_hull_meV_per_atom": 56}, "notes_on_the_results": {"notes": ["By their coarse meshes of k-points, the list's energies can be several meV off.", "The crystal's relaxation moved far from the starting structure.", "Spins are parallel out to 3.40 Å, and opposed in all of the Fe1–Fe2 pairs at 3.68 Å and in all of the Fe1–Fe1 pairs at 5.17 Å. The spins form (1 1 −1) layers 1.8 Å apart, two up and two down.", "This is the lowest state found from 17 collinear starts. The list's distances and energies, per Fe, are from rougher runs with fewer k-points, on the structure relaxed from parallel spins. With the full k-points, and relaxed only where that promised a gain, this state lies 9.3 meV per Fe below parallel spins. Relaxing this order promised next to no gain, so its structure is the one to which the parallel start relaxed. The list leaves out further states, from −6.4 up.", "The electrons with a U may settle in several states, and this is the lowest that a search found in this cell."]}}